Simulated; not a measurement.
{"formula": "La3PSe2", "space_group": "Immm", "property": "Bader charges", "method": {"name": "r²SCAN+rVV10, with Bader's analysis of the density", "program": "our DFT code", "known_error": "In our tests on over 100 crystals, our DFT code's and VASP's mean charges of an element differed by 0.01 e in the median, and by about 0.3 e at most, in perchlorates, where our DFT code's match a calculation with all the electrons."}, "notes": ["A Bader charge is not an oxidation state: in a salt it's usually smaller, and in an alloy it also counts how the atoms share the space.", "Our own script averages the atoms' charges, and gives any maximum of the density on a bond between two like atoms of a non-metal or metalloid to those atoms.", "Electrons between the atoms, as in an electride, count as an atom's unless the density has a maximum there."], "structure": {"cell": {"a": 4.274, "b": 6.059, "c": 12.949}, "sites": [["La", "2a", 0, 0, 0], ["La", "4i", 0, 0, 0.3435], ["P", "2d", 0.5, 0, 0.5], ["Se", "4j", 0.5, 0, 0.1691]], "relaxed_in": "r²SCAN+rVV10", "starting_structure": "a calculated one from the Alexandria database"}, "values": {"mean_charges_e": {"La": 1.6, "P": -1.89, "Se": -1.46}, "mean_basin_volumes_Å3": {"La": 23.1, "P": 32.6, "Se": 33.0}}, "ground_state": {"method": "r²SCAN+rVV10", "program": "our DFT code", "energy_above_hull_meV_per_atom": 2, "magnetic_order": "none"}, "run_times": {"this_property": ["Our DFT code, r²SCAN+rVV10 single point with Bader charges (6 atoms, 540 k-points): 22 s on 4 vCPUs (AMD EPYC)."]}}